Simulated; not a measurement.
{"formula": "TiGeTe6", "space_group": "C2/m", "property": "point defect", "of": {"defect": "N on Te's site", "site": ["Te", "4i", 0.3746, 0, 0.5361]}, "method": {"name": "r²SCAN+rVV10 supercell at one k-point, searched from several starting structures in PBEsol, corrected for its size, and set against HSE06's band edges", "program": "VASP 6.6.1, with our DFT code for the band edges and the permittivity, and pydefect 0.10.1 for the correction", "known_error": "Twenty-four acceptors' levels were 0.26 eV from measured ones on average, and mostly too deep; formation energies were 0.5 eV off for Schottky and Frenkel pairs, nearly all in halides, and a like calculation of neutral oxygen vacancies was 0.8 eV off."}, "notes": ["N₂ is taken as no richer than at 1000 K and 1 bar, and all else is at 0 K.", "Only the nearest neighbours are listed, so longer bonds may be left out."], "caution": "Some of these results are doubtful; see the notes after them.", "structure": {"cell": {"a": 14.289, "b": 3.916, "c": 17.631, "beta": 104.96}, "sites": [["Ti", "4i", 0.2357, 0, 0.2598], ["Ge", "4i", 0.2203, 0, 0.4066], ["Te", "4i", 0.0893, 0, 0.1163], ["Te", "4i", 0.1281, 0, 0.6545], ["Te", "4i", 0.1831, 0, 0.8202], ["Te", "4i", 0.3456, 0, 0.9812], ["Te", "4i", 0.3746, 0, 0.5361], ["Te", "4i", 0.4149, 0, 0.7459]], "relaxed_in": "r²SCAN+rVV10", "starting_structure": "a calculated one from the Materials Project"}, "values": {"host_band_gap_eV": 0.56, "stable_charges": [0, -1], "transition_levels": [{"charges": "0/-1", "above_valence_band_eV": 0.01, "below_conduction_band_eV": 0.55, "kind": "shallow acceptor"}], "formation_energy_with_fermi_level_at_valence_band_top_eV": {"0": 2.82, "-1": 2.83}, "formation_energy_with_fermi_level_in_mid_gap_eV": 2.55, "growth_for_these_energies": {"favours_the_defect": "most", "chemical_potentials_from_elements_at_0_K_eV": {"N": -1.45, "Te": 0.0}, "in_equilibrium_with": ["elemental Te", "solid GeTe from Alexandria", "solid TiN from the Materials Project"]}}, "ground_state": {"method": "r²SCAN+rVV10", "program": "our DFT code", "energy_above_hull_meV_per_atom": 0, "magnetic_order": "none"}, "notes_on_the_results": {"notes": ["Charges from +1 to −1 were calculated, in a supercell of 80 atoms whose images lie 12.1 Å apart. There, at one mean-value k-point, away from Γ, VASP relaxed eleven defect structures with PBEsol, and then, with r²SCAN+rVV10, the best at each charge that the defect held. A relaxation stops, often at its first step in the second functional, once it is predicted to gain under 4 meV more in the first or 8 meV in the second, and that gain is counted. One that runs out of steps may have up to 50 meV left. The size correction (after Kumagai and Oba) uses a static permittivity of 9 to 66 by axis, from our DFT code's perturbation theory with r²SCAN. That functional gives this crystal a direct gap of only 0.53 eV, so the permittivity is a rough one, from a coarse k-mesh that avoids the points of high symmetry. Of three sites it is on the one that is lowest at a charge of −1, by 0.63 and 0.95 eV in PBEsol. Its other charges were started only there, and on another site its levels may differ. Of the six sites that Te has, only three were calculated.", "Aligned by the mean electrostatic potential, HSE06's valence-band top lies 0.06 eV below r²SCAN+rVV10's, and its conduction-band bottom 0.12 eV above r²SCAN+rVV10's, whose gap is 0.38 eV with the supercell's settings. These values leave out spin–orbit coupling, which narrows the ground state's gap by 0.05 eV. Unless it is said below, a deep level stays put while those edges move, so its depth changes by that edge's shift.", "The level (0/−1) is shallow: no deeper state of its hole was found by a search that began in PBEsol, and a hydrogen-like model with a calculated band mass of 0.52 free-electron masses binds it by under 0.01 eV.", "At a charge of −1, it has 3 Ge at 1.92 to 1.95 Å, where Te had 3 Ge at 2.73 Å, and lies 1.0 Å off the site.", "With the Fermi level at the valence-band top, the formation energy is 3.69 eV at a charge of +1. By these runs that charge is never stable, and in a larger cell the defect may not keep it.", "The remaining notes are on the crystal's structure and ground state.", "In r²SCAN+rVV10, a gap as narrow as this crystal's is often half the real one, or less."]}, "run_times": {"this_property": ["Our DFT code, r²SCAN single point (16 atoms, 24 k-points): 12 s on 4 vCPUs (AMD EPYC).", "Our DFT code, r²SCAN single point (16 atoms, 90 k-points): 7 s on 16 vCPUs (AMD EPYC).", "Our DFT code, r²SCAN single point with band energies, 4 runs (16 atoms, 60 k-points): from 11 s (bands at 11 k-points) to 37 s (bands at 88 k-points) on 16 vCPUs (AMD EPYC), summing to 91 s.", "Our DFT code, HSE06 single point with band energies (16 atoms, 40 k-points, bands at 9 k-points): 6.9 min on 32 vCPUs (AMD EPYC).", "Our DFT code, HSE06 single point (16 atoms, 40 k-points): 4.3 min on 32 vCPUs (AMD EPYC).", "Our DFT code, r²SCAN single point with band energies (16 atoms, 48 k-points, bands at 4 k-points): 25 s on 4 vCPUs (AMD EPYC).", "Our DFT code, r²SCAN DFPT permittivity and Born charges with their ground state (16 atoms, 24 k-points): 7.0 min on 16 vCPUs (AMD EPYC).", "Our DFT code, r²SCAN DFPT Γ-point phonons with their ground state (16 atoms, 24 k-points): 36 min on 16 vCPUs (AMD EPYC).", "pydefect, finite-size charge corrections, 10 runs: 2 to 4 s each on 4 vCPUs, summing to 28 s.", "Its runs, timed or not, include those on the perfect crystal, and any on an element, but not those behind its hull of competing phases."]}}